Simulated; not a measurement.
{"defect": "one of the stack's own Si–Si bonds", "place": "0.5 Å into the Si₀.₇₅Ge₀.₂₅ from interface 1, relaxed Si₀.₇₅Ge₀.₂₅(001) under SiO₂", "stack": "SiO₂ on relaxed Si₀.₇₅Ge₀.₂₅(001)", "series": ["one of the bonds at site 101 in a stack of SiO₂ on relaxed Si₀.₅Ge₀.₅(001), and in stacks of the same bonding, by the channel's share of Ge"], "model": "The clean cell has 212 atoms and is 11.0 × 11.0 Å in the plane. It repeats 18 Å of Si₀.₇₅Ge₀.₂₅ and 12 Å of amorphous SiO₂, with no vacuum. In the plane the Si₀.₇₅Ge₀.₂₅ has r²SCAN's lattice constant (a = 5.495 Å). The alloy is ordered, but its atoms that bond to the film's anions are all Si, and those that bear H are Ge. Its band edges are those of a 16-atom cell of another order, which in r²SCAN lay within 0.06 eV (about 10% of the gap) of the mean of six random 64-atom ones. The film is one small, fully bonded network of about 2.3 g/cm³, which stands in for the glass. The channel's atoms with one, two and three bonds to O number 5, 2 and 1 at interface 1, and 4, 3 and 2 at interface 2. The cell has the bonds of a model of SiO₂ on relaxed Si₀.₅Ge₀.₅(001). That is one of 48 networks that were annealed by switching bonds under a model of springs, with four H atoms on chosen sorts of site. The learned potential PET-MAD relaxed the lowest, and r²SCAN chose among eight for a low energy, a clean gap, a small field in the channel and a usual density. The cell was aged until 47 anneals and pushes with PET-MAD proposed nothing that r²SCAN put 0.01 eV lower. r²SCAN then relaxed its atoms and its period. A real interface has many local structures, and this is only one. The alloy's order has two planes of pure Si and two of half Ge in turn, which a trend with depth will follow.", "method": "Plane-wave PAW DFT in our DFT code, with waves that fade out about a cutoff of 510 eV and end at 561, the one k-point (¼, ¼, ¼) and 0.01 eV of Gaussian smearing. The meta-GGA r²SCAN and the screened hybrid HSE06 each relaxed all the atoms, at a fixed lattice. The learned potential PET-MAD, which knows no charge, relaxed 44 starts near this site and proposed 10 forms. Rough neutral single points, and then the relaxed states' orbitals, suggested which charges could be stable with the Fermi level between about -1.6 and 2.6 eV on HSE06's scale below. No charge past ±4 was tried, nor past ±2 in a cell that differs from the clean one only by an O atom or an added H. r²SCAN relaxed the likeliest forms, and some that were built by rule, with the charge +2, +1 or 0. In each charge that it held, it also relaxed any new form among the lowest two that another learned potential found from those forms and 32 or more distortions. That search had two rounds, whose starts and forms are counted together, repeats included. The second had more and other distortions, and handed up to twice as many forms to r²SCAN. HSE06 relaxed the lowest of them and further starts, with the charge 0. Each charge's lowest state was then solved again, in every functional, with a free spin and a search for lower electronic states. A charge counts only if it stays at the defect. Its periodic images are removed by this study's own solution of Komsa and Pasquarello's model, with a Gaussian charge and a fitted dipole between layers of calculated permittivity, lined up at the far atoms. As a check, HSE06 relaxed each state again in a cell of twice the area, without that search. A layer's band edges are calculated apart, in the same functional on a k-mesh, and lined up by the potential at its inner atoms. They are the bulk material's, and lack a thin layer's confinement, though a monolayer's are those of the lone sheet. A crystal's have r²SCAN's shift from spin–orbit coupling, which nothing else has, and a glass's lie in the tails of its bands. No energy has vibrations or temperature.", "known_errors": "Against 10 measured levels of dangling bonds at Si and SiC under SiO₂, HSE06 was 0.58 eV off on average (28% of the gap). That failed our check, as it did no better between like cases than predicting no change. On Si its +1/0 levels were on average 0.31 eV too low (28%), and its 0/−1 levels 0.13 eV too high (12%). On SiC those of a C adatom over a second-layer C, which may not be the measured centre, were 2.01 eV too high (62%). Against 46 measured levels of main-group defects in bulk crystals, placed in the middle of such stacks' channels, HSE06 gave a value for 43, and was 0.13 eV off on average (7% of the gap). That missed our marks, but beat predicting no change between like cases. Against 24 measured levels of transition metals placed likewise, HSE06 was 0.18 eV off on average (13% of the gap). That passed our check. Against 9 measured levels in insulators, which are less surely assigned, HSE06 gave a value for 7, and was 0.54 eV off on average (8% of the insulator's calculated gap), mostly too low. That missed our marks, but beat predicting no change between like cases. Against 36 measured valence offsets at insulators, HSE06 was 0.73 eV off on average (36% of their size), mostly too low. That missed our marks, but beat predicting no change between like cases. HSE06's isotropic hyperfine couplings were a median of 22% from 9 measured ones. That missed our marks, but beat predicting no change between like cases. A 4×4 k-mesh moved r²SCAN's formation energies of seven defects by up to 0.03 eV (about 1%) in a stack on Si that is 12 Å wide, and a Si vacancy's by 0.18 eV (about 5%) in one of 11 Å. The search for forms had one round unless the method says two, and it can miss a lower one, above all in a glass. After one round, a harder search put some charge over 0.1 eV lower in r²SCAN in 18 of 70 random defects, by 0.55 eV on average (19% of those formation energies) and up to 1.3. After two, a third round did so in 8 of 50 others, by 0.47 eV on average (23% of those formation energies) and up to 1.0. A state with fewer than two unpaired electrons had our DFT code's light search for lower electronic states, and its standard one lowered none of 180 such states. In 139 defects, VASP's r²SCAN levels on the same structures differed by 0.02 eV on average (0.8% of the first layer's HSE06 gap).", "notes": ["The clean stack has this site as it stands, so the formation energies are only those of charging or reshaping it.", "Other charges were tried only in r²SCAN, which gave none that HSE06 took up. This cell can't show a shallow level."], "conventions": "Edges, levels and orbitals count from each functional's own valence edge of Si₀.₇₅Ge₀.₂₅, where that layer comes nearest to the defect. A formation energy has the Fermi level there. Atoms keep their numbers in the clean stack. The near atoms' places count from the defect's centre, with z across the layers. Each is at its periodic image nearest that, so a bond may cross the cell's edge. An IAO charge is an atom's charge in our DFT code's intrinsic atomic orbitals.", "the_site_in_the_clean_stack_in_HSE06": {"atoms": [{"atom": "Si101", "bonds_angstrom": ["O 1.657", "Si 2.311", "Si 2.321", "Ge 2.414"], "bond_angles_degrees": [98.1, 100.7, 108.9, 113.1, 114.0, 122.7], "iao_charge": 0.53}, {"atom": "Si128", "bonds_angstrom": ["O 1.618", "O 1.643", "Si 2.321", "Si 2.364"], "bond_angles_degrees": [103.0, 104.9, 108.0, 110.8, 114.4, 114.7], "iao_charge": 0.97}]}, "band_edges_eV": {"HSE06": {"Si₀.₇₅Ge₀.₂₅": {"valence": 0.0, "conduction": 1.01}, "amorphous SiO₂": {"valence": -4.16, "conduction": 3.31}}, "HISS": {"Si₀.₇₅Ge₀.₂₅": {"valence": 0.0, "conduction": 1.27}, "amorphous SiO₂": {"valence": -4.7, "conduction": 3.84}}, "TASK": {"Si₀.₇₅Ge₀.₂₅": {"valence": 0.0, "conduction": 0.94}, "amorphous SiO₂": {"valence": -3.94, "conduction": 4.56}}, "r²SCAN": {"Si₀.₇₅Ge₀.₂₅": {"valence": 0.0, "conduction": 0.67}, "amorphous SiO₂": {"valence": -3.56, "conduction": 2.8}}, "G₀W₀ from HSE06, in the bulk crystal, on HSE06's scale, with no like correction to the defect's levels": {"known_error": "G₀W₀'s edges aren't shown to be better than the hybrids'. It has no vertex terms or vibrations, its gap of Si is 1.41 eV, or 26% over the 1.12 measured at room temperature, and a start from r²SCAN made seven crystals' gaps 6 to 15% narrower.", "Si₀.₇₅Ge₀.₂₅": {"valence": -0.55, "conduction": 0.72}}}, "lowest held charges as the Fermi level rises through the gap of Si₀.₇₅Ge₀.₂₅": {"HSE06": ["0"], "HISS": ["0"], "TASK": ["0"], "r²SCAN": ["0"]}, "charge_states": [{"charge": "0", "formation_energy_eV": {"HSE06": 0.0, "HISS": 0.0, "r²SCAN": 0.0}, "in_HSE06": {"net_spin_moment_mu_B": 0, "atoms": [{"atom": "Si101", "bonds_angstrom": {"O212": 1.656, "Si94": 2.311, "Si128": 2.321, "Ge93": 2.414}, "bond_angles_degrees": [98.1, 100.7, 108.9, 113.1, 114.0, 122.7], "iao_charge": 0.53, "iao_charge_in_the_clean_stack": 0.53}, {"atom": "Si128", "bonds_angstrom": {"O179": 1.618, "O183": 1.642, "Si101": 2.321, "Si98": 2.363}, "bond_angles_degrees": [103.1, 105.0, 108.1, 110.8, 114.4, 114.5], "iao_charge": 0.97, "iao_charge_in_the_clean_stack": 0.97}], "distances_across_the_defect_angstrom": {"Si101–Si128": 2.32}, "largest_move_of_a_host_atom_angstrom": {"within 5 Å": 0.01, "beyond": 0.01}, "included_correction_for_periodic_images_eV": 0.0, "near_atoms_angstrom": {"Si101": [0.83, -0.52, -0.63], "Si128": [-0.83, 0.52, 0.63], "O183": [-1.95, -0.61, 1.03], "O179": [-0.24, 1.04, 2.04], "O212": [2.05, -1.13, 0.3], "Ge93": [-0.6, -1.92, -1.98], "Si94": [2.0, 0.91, -2.01], "Si98": [-2.09, 2.13, -0.56], "Si141": [2.55, -2.16, 1.44], "O151": [1.2, -2.81, 2.05], "Si119": [0.32, 2.09, 3.11], "Si117": [-3.38, -0.6, 1.77], "Si90": [-3.46, 0.72, -1.9], "Ge102": [3.47, 2.03, -0.46], "O189": [-3.01, 2.96, 0.55], "O155": [-4.04, 0.86, 1.76], "O193": [-0.75, 3.29, 3.23], "Si86": [3.37, -0.51, -3.31], "Si133": [-3.92, 2.43, 1.78]}}, "change of HSE06's formation energy in a cell of twice the area, eV": 0.0}], "charges_tried_and_not_held": {"r²SCAN": {"+2": "a hole lay in the stack's own filled states, wholly or in part", "+1": "a hole lay in the stack's own filled states, wholly or in part"}}, "run_times": ["r²SCAN relaxation in our DFT code, 7 runs (212 atoms): 55 to 263 s each on 16 vCPUs (AMD EPYC, Intel Xeon).", "search of the defect's forms with the learned potential PET-MAD, 2 runs (212 atoms): 220 to 292 s each on 16 vCPUs (AMD EPYC).", "r²SCAN single point with a search for lower states in our DFT code, 2 runs (212 atoms): 92 to 143 s each on 16 vCPUs (AMD EPYC, Intel Xeon).", "r²SCAN rough single points on the proposed forms in our DFT code, 2 runs (212 atoms): 37 to 66 s each on 16 vCPUs (AMD EPYC, Intel Xeon).", "relaxations with a learned potential, and not DFT, 2 runs (212 atoms): 7 to 16 s each on one shared H100.", "HSE06 relaxation in our DFT code, 2 runs (212 atoms): 241 to 258 s each on 16 vCPUs (AMD EPYC).", "HSE06 single point with a search for lower states in our DFT code (212 atoms): 30 s on one H200.", "HSE06 single point with a search for lower states in our DFT code (212 atoms): 968 s on 32 vCPUs (Intel Xeon).", "HISS single point with a search for lower states in our DFT code (212 atoms): 782 s on 32 vCPUs (AMD EPYC 9755).", "HISS single point with a search for lower states in our DFT code (212 atoms): 56 s on one H200.", "TASK single point with a search for lower states in our DFT code, 2 runs (212 atoms): 88 to 126 s each on 16 vCPUs (AMD EPYC).", "HSE06 relaxation in our DFT code, 2 runs (424 atoms): 24 to 31 s each on one H100."]}